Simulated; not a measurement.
{"material": "amorphous Ge₂₂Te₆₃Se₁₅", "family": "infrared chalcogenide glasses", "design": {"base": "Te", "second": "Ge", "second_percent": 22, "third": "Se", "third_percent": 15, "fourth": null, "fourth_percent": 0}, "nominal_atomic_percent": {"Ge": 22.0, "Se": 15.0, "Te": 63.0}, "method": "One cell of this glass, which learned potentials quenched from the melt and DFT then relaxed. One cell's values scatter about the glass's. The melts were cooled under a load, which was chosen to bring six trial glasses near their measured densities. So fast a quench leaves more disorder than a real glass has, and the composition may really crystallise or unmix. VASP then calculated the cells in r²SCAN+rVV10 at one k-point, without spin. A cell counts as relaxed if no force is over 0.15 eV/Å. A learned potential proposes how the ions follow a strain or a field, and directions in which it slides are pinned. That can leave one cell's modulus a fifth too high. The moduli are Voigt's averages, an upper bound. Neighbours are counted within 0.4 Å of the sum of their covalent radii but not across four-membered rings, and their means are over the atoms. The mean bond length averages each kind of bond's median. The formation energy is from the elements' crystals and molecules, whose runs had their own cutoff and k-meshes, with no correction. The electrons' responses are plain r²SCAN's. The spectrum is of independent electrons on a finer mesh, with the empty bands raised by HSE06's shift. Tauc's line is fitted where α is 100,000 to 400,000 per cm. The index is at 1550 nm, from that spectrum alone. The index leaves out the defects' absorption, below the Tauc gap or under 0.25 eV in r²SCAN. A nearly gapless cell's index can be a fifth from the others'.", "check_against_measurements": {"summary": "Against measurements on chalcogenide films and glasses, this method's mean error, and its root-mean-square error in a change, were: density 3% low and 4% (32 cases, and 1 with no value); Young's modulus 14% low and 20% (32 cases); index 7% high and 11% (18 cases); dielectric constant κ 4% high and 24% (8 cases, and 2 with no value); Tauc gap 22% low and 29% (27 cases). Over amorphous materials of all sorts, they were 1% high and 2% for 50 bond lengths, and 1% high and 13% for 53 coordination numbers. Between like materials the Tauc gap did no better than predicting no change. There were too few cases to judge dielectric constant κ. No formation energy or thermal conductivity was compared.", "properties": {"density": {"bar": "met", "least_change_taken_as_resolved": "10%"}, "Young's modulus": {"bar": "missed, with an error in a change of 20%, against a bar of 13% and 44% for predicting no change", "least_change_taken_as_resolved": "22%"}, "refractive index": {"bar": "missed, with an error in a change of 11%, against a bar of 3.5% and 22% for predicting no change", "least_change_taken_as_resolved": "13%"}, "mean bond length": {"bar": "missed, with an error in a change of 2.7% among films, against a bar of 2% and 22% for predicting no change", "least_change_taken_as_resolved": "4%"}, "mean coordination number": {"bar": "missed, with an error in a change of 13% (15% among films), against a bar of 10% and 69% for predicting no change", "least_change_taken_as_resolved": "17%"}}, "failed": {"Tauc gap, between like materials": "an error in a change of 29%, against a bar of 9% and 24% for predicting no change"}}, "atoms_in_the_cell": {"Ge": 22, "Se": 15, "Te": 63}, "density_g_per_cm3": 5.308, "youngs_modulus_gpa": 18.672, "mean_coordination": 2.48, "mean_bond_length_angstrom": 2.651, "formation_energy_ev_per_atom": 0.019, "static_dielectric_constant": 26.485, "refractive_index": 4.239, "tauc_gap_ev": 0.682, "bulk_modulus_gpa": 15.69, "shear_modulus_gpa": 7.172, "electronic_dielectric_constant": 15.419, "hse06_gap_between_levels_at_gamma_ev": 0.898, "failures": [], "structure_from_the_learned_potential": {"cubic_cell_side_angstrom": 14.974, "positions_angstrom": {"Ge": [[2.71, 5.796, 6.347], [13.727, 3.057, 11.308], [5.752, 2.074, 1.791], [3.57, 12.176, 10.251], [11.364, 0.038, 1.339], [8.329, 5.801, 0.947], [11.743, 9.147, 0.971], [8.285, 5.39, 9.779], [9.65, 7.085, 12.747], [13.83, 6.925, 9.822], [8.662, 2.341, 14.355], [13.049, 0.462, 13.406], [1.112, 3.088, 12.294], [8.486, 10.082, 12.848], [3.885, 8.439, 3.744], [7.41, 1.974, 11.124], [6.604, 10.596, 0.933], [8.042, 2.697, 2.845], [10.149, 0.266, 4.634], [2.168, 4.818, 1.97], [2.457, 3.149, 8.67], [14.89, 9.123, 2.362]], "Se": [[13.485, 0.451, 11.091], [8.862, 10.945, 0.033], [9.81, 13.859, 2.683], [8.24, 1.674, 4.984], [5.525, 0.278, 3.496], [2.854, 2.257, 10.821], [10.426, 6.385, 14.925], [7.238, 4.254, 14.468], [6.503, 4.145, 10.74], [9.531, 1.976, 12.222], [11.241, 14.043, 14.171], [8.665, 5.048, 3.19], [10.624, 9.211, 12.235], [2.506, 5.52, 8.712], [10.227, 5.403, 11.2]], "Te": [[3.676, 4.487, 14.664], [5.454, 1.089, 12.708], [1.722, 1.63, 4.134], [14.894, 5.267, 0.518], [14.384, 11.484, 14.441], [4.807, 4.456, 5.514], [9.407, 9.123, 3.355], [9.977, 8.895, 6.036], [12.595, 2.971, 13.728], [9.935, 13.317, 6.378], [6.999, 0.351, 14.942], [12.535, 7.64, 3.191], [7.514, 7.586, 6.713], [4.493, 2.292, 7.301], [4.483, 12.698, 13.859], [1.334, 12.115, 4.627], [0.788, 8.624, 9.106], [3.231, 8.363, 6.266], [8.966, 4.609, 7.409], [11.653, 14.252, 8.387], [7.354, 10.992, 3.464], [1.557, 0.119, 6.502], [13.69, 0.632, 2.391], [2.336, 7.531, 1.882], [1.804, 9.293, 11.695], [1.773, 11.299, 1.42], [1.988, 11.703, 8.271], [6.143, 10.853, 7.253], [4.429, 9.803, 10.967], [11.787, 8.286, 8.952], [0.134, 14.636, 14.789], [5.395, 13.46, 6.788], [6.364, 7.619, 0.953], [0.149, 9.658, 5.412], [13.664, 6.48, 6.355], [13.65, 6.163, 12.239], [5.066, 14.205, 9.409], [8.033, 0.657, 8.966], [14.227, 8.669, 14.652], [1.629, 5.623, 12.821], [7.1, 7.779, 12.804], [11.19, 12.324, 10.29], [0.119, 2.312, 7.718], [14.215, 13.458, 5.956], [12.582, 10.862, 5.114], [10.196, 2.379, 8.529], [7.311, 11.851, 11.305], [7.35, 7.783, 9.475], [13.018, 11.37, 2.207], [0.606, 5.172, 4.882], [2.106, 2.0, 14.501], [3.406, 10.207, 14.372], [10.351, 2.53, 1.378], [13.369, 10.61, 9.515], [6.039, 7.022, 3.7], [12.172, 1.855, 4.59], [13.372, 4.677, 8.534], [0.242, 13.317, 9.776], [12.993, 4.994, 2.554], [8.436, 11.325, 8.805], [3.151, 14.742, 2.691], [4.134, 10.989, 3.312], [2.193, 13.346, 12.096]]}}, "structure_relaxed_by_dft": {"cubic_cell_side_angstrom": 15.015, "positions_angstrom": {"Ge": [[2.817, 5.903, 6.505], [13.82, 3.218, 11.507], [5.709, 2.013, 1.844], [3.512, 12.155, 10.154], [11.39, 0.099, 1.363], [8.213, 5.77, 1.036], [11.066, 9.278, 1.15], [8.335, 5.303, 9.745], [9.503, 7.017, 12.848], [13.588, 7.024, 9.93], [8.685, 2.324, 14.454], [13.05, 0.704, 13.46], [1.231, 3.041, 12.27], [8.505, 10.131, 12.911], [3.789, 8.549, 3.821], [7.473, 1.923, 11.164], [6.699, 10.579, 1.026], [8.021, 2.668, 2.859], [10.173, 0.251, 4.673], [2.223, 4.798, 1.861], [2.565, 3.113, 8.707], [14.738, 9.387, 2.088]], "Se": [[13.348, 0.804, 11.127], [8.958, 11.037, 0.056], [9.862, 13.895, 2.703], [8.266, 1.673, 5.013], [5.487, 0.27, 3.588], [2.86, 1.987, 10.782], [10.287, 6.352, 0.025], [7.175, 4.182, 14.583], [6.526, 4.067, 10.686], [9.556, 1.93, 12.329], [11.283, 14.228, 14.188], [8.587, 5.025, 3.263], [10.593, 9.101, 12.415], [2.601, 5.491, 8.856], [10.163, 5.337, 11.329]], "Te": [[3.8, 4.58, 14.665], [5.511, 1.034, 12.73], [1.774, 1.881, 3.987], [0.14, 5.516, 0.311], [13.276, 11.362, 13.983], [4.873, 4.525, 5.547], [9.56, 8.913, 3.402], [10.774, 8.823, 6.605], [12.73, 3.186, 13.991], [9.748, 13.42, 6.51], [7.023, 0.315, 14.998], [12.637, 7.664, 3.091], [8.19, 7.524, 6.681], [4.575, 2.308, 7.287], [4.522, 12.412, 13.718], [1.392, 12.332, 4.514], [0.562, 8.572, 9.208], [3.238, 8.501, 6.393], [9.196, 4.507, 7.435], [11.867, 14.238, 8.175], [7.556, 10.901, 3.52], [1.72, 0.243, 6.335], [13.749, 0.699, 2.329], [2.12, 7.561, 2.048], [1.934, 9.19, 11.76], [1.985, 11.318, 1.608], [1.897, 12.179, 8.099], [6.552, 10.616, 7.422], [4.332, 9.676, 10.463], [11.353, 8.345, 9.289], [0.133, 14.682, 14.677], [5.387, 13.085, 6.884], [6.262, 7.581, 1.063], [0.002, 9.831, 4.912], [13.634, 6.245, 6.457], [13.237, 6.737, 12.512], [5.187, 14.07, 9.44], [8.147, 0.57, 9.024], [14.448, 8.863, 14.148], [2.125, 5.509, 12.661], [7.028, 7.879, 12.888], [11.342, 12.716, 10.412], [0.231, 2.201, 7.788], [14.25, 13.569, 5.875], [12.582, 11.17, 5.045], [10.332, 2.276, 8.647], [7.512, 11.974, 11.351], [7.3, 7.656, 9.257], [12.727, 11.446, 1.841], [0.716, 5.174, 5.097], [1.974, 1.914, 14.583], [3.412, 9.977, 14.447], [10.36, 2.574, 1.457], [13.367, 10.761, 9.813], [5.958, 7.166, 3.844], [12.145, 1.92, 4.441], [13.453, 4.577, 8.898], [0.012, 13.153, 9.875], [13.266, 5.077, 2.324], [8.838, 11.302, 8.982], [3.139, 14.879, 2.668], [4.354, 11.093, 3.24], [2.202, 13.129, 12.171]]}}, "run_times": ["melt and quench on a learned NEP in LAMMPS, and an anneal on PET-MAD-S 1.6, 6 runs (100 atoms): 629 to 1,076 s each on 4 vCPUs (AMD EPYC, Intel Xeon).", "r²SCAN+rVV10 relaxation in VASP, 6 runs (100 atoms): 776 to 4,186 s each on 16 vCPUs (AMD EPYC, Intel Xeon).", "r²SCAN response to a field in VASP, 3 runs (100 atoms): 2,755 to 3,940 s each on 16 vCPUs (AMD EPYC).", "r²SCAN+rVV10 force constants in VASP, 3 runs (100 atoms): 751 to 841 s each on 16 vCPUs (AMD EPYC).", "r²SCAN+rVV10 elastic constants in VASP, 6 runs (100 atoms): 1,224 to 1,785 s each on 16 vCPUs (AMD EPYC).", "HSE06 levels in VASP, 4 runs (100 atoms): 181 to 327 s each on 16 vCPUs (AMD EPYC).", "r²SCAN optical spectrum in VASP, 4 runs (100 atoms): 449 to 1,029 s each on 16 vCPUs (AMD EPYC, Intel Xeon).", "r²SCAN response to a field in VASP, with no result: 4,227 s on 16 vCPUs (Intel Xeon)."]}